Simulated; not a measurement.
{"material": "amorphous Si₀.₈P₀.₂O₂.₁ on monolayer MoSe₂", "family": "amorphous insulators on monolayer channels", "design": {"channel": "MoSe2", "host": "Si", "guest": "P", "share": 0.2, "nitrogen": 0}, "what": "one periodic stack of amorphous Si₀.₈P₀.₂O₂.₁ and monolayer MoSe₂, with two interfaces", "formula": "Mo12H8O88P8Se24Si32", "method": "A stack is periodic, with one perfect trigonal prismatic sheet of 12 formula units between the two faces of a film of the insulator. The film was melted and quenched alone by the learned potential PET-MAD, with every mass set to 25 u, and four hydrogens on each face, which extra anions balance (two H₂O in an oxide). Restraints kept it within 21 Å, the anions apart, and each hydrogen on an anion near its face. That potential, with D3's dispersion, laid the sheet on the film and set the stack's height. Then r²SCAN+rVV10 relaxed its atoms for up to about eight steps at Γ, and r²SCAN at one other k-point lined up the sheet and the film's middle by the potentials at their atoms. The insulator's edges are medians over 6 cells of the glass alone, which PET-MAD quenched and r²SCAN relaxed. They are from PBE0 with 1/ε∞ of exact exchange, in one snapshot of PET-MAD's zero-point and 300 K vibrations. The sheet is cut from the 2H crystal, as r²SCAN+rVV10 relaxes that. Its edges are the free sheet's in HSE06, each moved as spin–orbit coupling moves r²SCAN's. The code is our DFT code, but for the crystal, the spin–orbit shifts and the glass's ε∞, which are VASP's.", "check_against_measurements": {"summary": "This method failed its check, against 20 barriers for holes by photoemission on MoS₂ and WS₂ of one or more layers. A change of insulator was 1.31 eV off (root mean square), where 0.5 was allowed and predicting no change gives 1.28. The values were 1.0 eV off, and the worst, one each of TiO₂ and ZnO, 2.5 eV. Three changes of channel on silica were 0.95 eV off, against 0.57. Six conduction edges by internal photoemission were from 0.4 eV too low to 1.4 eV too high. These figures are from before hydrogen was tethered to the anions in the melt. The channel's gap, which the barrier for electrons subtracts, is unchecked, as are the density, the permittivity and the bonds.", "properties": {}}, "caveats": ["The barriers rest on the dipoles of the film's faces, which the potential and the assumed amount of hydrogen set, and the standard errors leave that out. The potential feels no long-range field, and nothing keeps a film unpolarised. So a stack's barriers are for the film's middle, between faces whose own can differ by 2 eV. An insulator that is grown on a sheet may meet it quite differently, and its screening of the sheet's gap isn't included.", "A stack has a gap if r²SCAN gives it over 0.3 eV at its one k-point. The others are averaged in, and the mean is unsound if they are the majority.", "By our own rule, a cell is partly crystallised if its cations' strongest Bragg peak is over half a perfect crystal's. Glassy ones have 0.15 to 0.4 of it, and some lie between.", "The hybrid's gaps of these glasses can miss those of real films by about 2 eV either way. Silica's is 9.9 eV against a measured 8.9 (Afanas'ev and Stesmans, 2000).", "The quick quench leaves defects in some films, such as molecules of water, or silicon with under four anions."], "this_stack": {"electron_barrier_ev": 4.407, "hole_barrier_ev": 3.017, "r2scan_gap_at_one_k_point_ev": 0.074}, "mean_of_all_stacks": {"electron_barrier_ev": 2.487, "hole_barrier_ev": 4.941, "percent_with_a_gap": 81.25}, "partly_crystallised": false, "strongest_bragg_peak_of_the_cations": 0.217, "closest_pair_across_without_hydrogen": {"atoms": "Se–O", "angstrom": 2.58}, "hydrogens_on_no_anion": 0, "oxygens_with_two_or_more_hydrogens": 1, "silicons_with_under_four_anions": 0, "quench_ps": 13.8, "structure_from_learned_potential": {"lattice_angstrom": [[11.46, 0.0, 0.0], [-5.73, 9.924, 0.0], [0.0, 0.0, 26.094]], "sites_fractional": [["Mo", 0.1783, 0.6945, 0.0553], ["Se", 0.8439, 0.3612, 0.9943], ["Se", 0.8439, 0.362, 0.1191], ["Mo", 0.3443, 0.0271, 0.0549], ["Se", 0.011, 0.6942, 0.9923], ["Se", 0.0126, 0.6956, 0.1187], ["Mo", 0.1784, 0.1939, 0.0545], ["Se", 0.8438, 0.8594, 0.9925], ["Se", 0.844, 0.861, 0.1192], ["Mo", 0.3441, 0.5272, 0.0555], ["Se", 0.0098, 0.1943, 0.9914], ["Se", 0.0126, 0.1927, 0.1176], ["Mo", 0.511, 0.8606, 0.0556], ["Se", 0.1771, 0.5271, 0.9919], ["Se", 0.1781, 0.528, 0.1191], ["Mo", 0.51, 0.36, 0.0551], ["Se", 0.1774, 0.0263, 0.9914], ["Se", 0.1785, 0.0285, 0.1186], ["Mo", 0.6769, 0.6934, 0.0561], ["Se", 0.3445, 0.3614, 0.9914], ["Se", 0.3437, 0.3599, 0.1185], ["Mo", 0.8435, 0.0267, 0.055], ["Se", 0.5114, 0.6942, 0.9924], ["Se", 0.5101, 0.6935, 0.1193], ["Mo", 0.6769, 0.1935, 0.0558], ["Se", 0.3451, 0.8604, 0.9916], ["Se", 0.3441, 0.861, 0.1186], ["Mo", 0.8445, 0.5287, 0.0562], ["Se", 0.5119, 0.1937, 0.9917], ["Se", 0.5091, 0.1936, 0.1184], ["Mo", 0.0115, 0.861, 0.0557], ["Se", 0.678, 0.5279, 0.9921], ["Se", 0.6752, 0.5259, 0.1193], ["Mo", 0.0114, 0.3612, 0.0558], ["Se", 0.6774, 0.0282, 0.9917], ["Se", 0.6777, 0.0267, 0.1191], ["O", 0.7614, 0.4688, 0.6861], ["O", 0.7327, 0.7007, 0.8403], ["O", 0.9084, 0.3217, 0.7207], ["O", 0.6066, 0.292, 0.3155], ["O", 0.0214, 0.6242, 0.24], ["O", 0.8038, 0.0487, 0.5145], ["O", 0.6144, 0.9731, 0.6393], ["P", 0.8434, 0.8549, 0.8481], ["Si", 0.9533, 0.8507, 0.7504], ["O", 0.2471, 0.0032, 0.8533], ["O", 0.4175, 0.9411, 0.5809], ["O", 0.904, 0.9082, 0.4699], ["O", 0.5148, 0.7164, 0.8617], ["O", 0.3367, 0.6801, 0.4286], ["Si", 0.3953, 0.2184, 0.4086], ["O", 0.3647, 0.6412, 0.2773], ["Si", 0.1097, 0.8618, 0.8419], ["Si", 0.0537, 0.343, 0.7422], ["O", 0.1634, 0.446, 0.4743], ["O", 0.7707, 0.2437, 0.9061], ["O", 0.7146, 0.0511, 0.2782], ["Si", 0.9942, 0.0907, 0.6886], ["O", 0.8374, 0.875, 0.5687], ["O", 0.8129, 0.4595, 0.369], ["Si", 0.1365, 0.2052, 0.5788], ["O", 0.4818, 0.9557, 0.4416], ["O", 0.9669, 0.5662, 0.6281], ["O", 0.8902, 0.2276, 0.2137], ["O", 0.0782, 0.8548, 0.7807], ["Si", 0.28, 0.8892, 0.5486], ["Si", 0.4231, 0.9066, 0.7369], ["Si", 0.5693, 0.6384, 0.8267], ["O", 0.8364, 0.0491, 0.6898], ["Si", 0.7683, 0.7126, 0.563], ["P", 0.7609, 0.394, 0.3204], ["Si", 0.7905, 0.1814, 0.5105], ["O", 0.9732, 0.8565, 0.8693], ["O", 0.9318, 0.3182, 0.5172], ["O", 0.003, 0.9577, 0.7045], ["Si", 0.5904, 0.1061, 0.4226], ["O", 0.6082, 0.6493, 0.551], ["Si", 0.5198, 0.1736, 0.272], ["Si", 0.2999, 0.5264, 0.4421], ["O", 0.6134, 0.7202, 0.2632], ["O", 0.2813, 0.4448, 0.3883], ["O", 0.3918, 0.9852, 0.7801], ["Si", 0.8973, 0.9829, 0.5219], ["Si", 0.7797, 0.534, 0.7417], ["O", 0.0704, 0.1434, 0.6344], ["O", 0.1293, 0.7447, 0.865], ["O", 0.5475, 0.6615, 0.7663], ["O", 0.6925, 0.176, 0.5555], ["O", 0.6404, 0.3631, 0.865], ["O", 0.8449, 0.6943, 0.2139], ["O", 0.1858, 0.4781, 0.7229], ["O", 0.5339, 0.8305, 0.33], ["Si", 0.2788, 0.6262, 0.6999], ["Si", 0.3955, 0.0796, 0.8264], ["O", 0.6388, 0.4581, 0.7723], ["O", 0.5289, 0.2038, 0.4204], ["O", 0.7934, 0.9268, 0.8793], ["O", 0.8336, 0.321, 0.296], ["O", 0.1545, 0.7885, 0.5846], ["O", 0.7245, 0.4071, 0.5883], ["O", 0.7249, 0.1796, 0.4564], ["Si", 0.3484, 0.1787, 0.5242], ["O", 0.3, 0.1182, 0.3676], ["P", 0.1124, 0.7343, 0.2836], ["O", 0.5155, 0.7886, 0.5008], ["O", 0.396, 0.9521, 0.6816], ["O", 0.4745, 0.0215, 0.2934], ["Si", 0.5544, 0.6706, 0.4963], ["O", 0.0468, 0.1005, 0.5347], ["P", 0.5091, 0.6973, 0.3002], ["O", 0.5786, 0.5458, 0.6874], ["Si", 0.5487, 0.3794, 0.8212], ["O", 0.0148, 0.3651, 0.8013], ["O", 0.2676, 0.0149, 0.5292], ["O", 0.4942, 0.4796, 0.8407], ["O", 0.2866, 0.2319, 0.5688], ["P", 0.3908, 0.4382, 0.3531], ["O", 0.8341, 0.6842, 0.5117], ["O", 0.9254, 0.5093, 0.8894], ["Si", 0.0885, 0.4158, 0.5291], ["O", 0.8807, 0.9067, 0.7913], ["O", 0.1178, 0.5549, 0.5551], ["O", 0.9752, 0.7324, 0.302], ["Si", 0.6772, 0.9454, 0.6899], ["O", 0.7766, 0.5, 0.2747], ["Si", 0.5878, 0.9884, 0.3182], ["O", 0.426, 0.2289, 0.8079], ["Si", 0.8103, 0.5232, 0.6291], ["O", 0.8822, 0.5035, 0.775], ["O", 0.5182, 0.1019, 0.8639], ["O", 0.4616, 0.384, 0.3886], ["O", 0.2868, 0.8022, 0.5016], ["P", 0.5552, 0.6517, 0.7059], ["P", 0.8892, 0.6385, 0.2541], ["Si", 0.407, 0.8091, 0.4673], ["O", 0.1389, 0.346, 0.5709], ["O", 0.5816, 0.9419, 0.7375], ["O", 0.1964, 0.867, 0.2528], ["Si", 0.7704, 0.1981, 0.2529], ["O", 0.2178, 0.648, 0.648], ["O", 0.0697, 0.2136, 0.7297], ["O", 0.3414, 0.3711, 0.3036], ["O", 0.7982, 0.6532, 0.6135], ["Si", 0.4956, 0.0103, 0.6328], ["O", 0.506, 0.241, 0.5381], ["O", 0.3368, 0.2212, 0.4665], ["O", 0.6393, 0.2018, 0.2297], ["O", 0.6739, 0.713, 0.4539], ["O", 0.3974, 0.1871, 0.2506], ["Si", 0.6717, 0.2344, 0.8634], ["Si", 0.8754, 0.3584, 0.7787], ["P", 0.8313, 0.7479, 0.4554], ["O", 0.6671, 0.7971, 0.6895], ["O", 0.7361, 0.2478, 0.805], ["O", 0.1835, 0.6956, 0.3199], ["O", 0.6424, 0.0798, 0.3682], ["Si", 0.1141, 0.6386, 0.6038], ["O", 0.317, 0.7452, 0.7416], ["O", 0.5504, 0.1706, 0.6306], ["O", 0.4232, 0.6403, 0.6843], ["O", 0.4977, 0.5988, 0.3465], ["Si", 0.6177, 0.2522, 0.5779], ["O", 0.8469, 0.6968, 0.7366], ["O", 0.422, 0.5353, 0.4767], ["H", 0.2737, 0.9371, 0.2714], ["H", 0.3016, 0.6571, 0.2978], ["H", 0.3661, 0.2374, 0.272], ["H", 0.9723, 0.3122, 0.2178], ["H", 0.0554, 0.6508, 0.8699], ["H", 0.5853, 0.8054, 0.8723], ["H", 0.8427, 0.5089, 0.8814], ["H", 0.8926, 0.4121, 0.8954]]}, "structure_after_r2scan": {"lattice_angstrom": [[11.46, 0.0, 0.0], [-5.73, 9.924, 0.0], [0.0, 0.0, 26.094]], "sites_fractional": [["Mo", 0.1525, 0.7145, 0.0507], ["Se", 0.8162, 0.38, 0.989], ["Se", 0.8183, 0.3799, 0.1155], ["Mo", 0.3157, 0.0456, 0.0507], ["Se", 0.9823, 0.7107, 0.9881], ["Se", 0.9856, 0.7123, 0.1156], ["Mo", 0.1544, 0.2147, 0.0496], ["Se", 0.8173, 0.8775, 0.9886], ["Se", 0.8189, 0.881, 0.116], ["Mo", 0.3153, 0.5456, 0.0511], ["Se", 0.9834, 0.2111, 0.986], ["Se", 0.988, 0.2118, 0.1128], ["Mo", 0.4841, 0.877, 0.0519], ["Se", 0.1505, 0.5465, 0.9869], ["Se", 0.1491, 0.5454, 0.1145], ["Mo", 0.4858, 0.3788, 0.051], ["Se", 0.1491, 0.0438, 0.9868], ["Se", 0.1512, 0.0474, 0.1145], ["Mo", 0.6522, 0.7137, 0.0528], ["Se", 0.3207, 0.3818, 0.9865], ["Se", 0.3184, 0.379, 0.1144], ["Mo", 0.8165, 0.0455, 0.0509], ["Se", 0.485, 0.7121, 0.9884], ["Se", 0.4821, 0.7106, 0.1159], ["Mo", 0.6527, 0.2145, 0.0514], ["Se", 0.3198, 0.88, 0.9871], ["Se", 0.3178, 0.8801, 0.1151], ["Mo", 0.8138, 0.5467, 0.053], ["Se", 0.484, 0.2119, 0.9871], ["Se", 0.4831, 0.2116, 0.1147], ["Mo", 0.9842, 0.8767, 0.0519], ["Se", 0.6515, 0.5481, 0.9878], ["Se", 0.6483, 0.5455, 0.1167], ["Mo", 0.9832, 0.3766, 0.0505], ["Se", 0.6501, 0.0461, 0.9875], ["Se", 0.6509, 0.0456, 0.1148], ["O", 0.7791, 0.4672, 0.6874], ["O", 0.7625, 0.7126, 0.8418], ["O", 0.9365, 0.3251, 0.7211], ["O", 0.5846, 0.27, 0.3139], ["O", 0.0065, 0.6145, 0.248], ["O", 0.8174, 0.0676, 0.5268], ["O", 0.6467, 0.9825, 0.6417], ["P", 0.8728, 0.8678, 0.8467], ["Si", 0.9828, 0.8548, 0.75], ["O", 0.2762, 0.0152, 0.8543], ["O", 0.4442, 0.9296, 0.5827], ["O", 0.8637, 0.8972, 0.4726], ["O", 0.5429, 0.7249, 0.8641], ["O", 0.3436, 0.6688, 0.43], ["Si", 0.4157, 0.2139, 0.4107], ["O", 0.3054, 0.5968, 0.2935], ["Si", 0.1385, 0.8738, 0.843], ["Si", 0.0817, 0.3466, 0.7431], ["O", 0.1575, 0.4389, 0.4741], ["O", 0.8013, 0.248, 0.907], ["O", 0.6798, 0.0222, 0.2688], ["Si", 0.0174, 0.0928, 0.6907], ["O", 0.8204, 0.8638, 0.573], ["O", 0.797, 0.426, 0.3666], ["Si", 0.1291, 0.1913, 0.5766], ["O", 0.4988, 0.9423, 0.4395], ["O", 0.9899, 0.5808, 0.6323], ["O", 0.8498, 0.2077, 0.2035], ["O", 0.1066, 0.8604, 0.7819], ["Si", 0.3088, 0.893, 0.5511], ["Si", 0.4469, 0.9124, 0.7377], ["Si", 0.5982, 0.6473, 0.8292], ["O", 0.8604, 0.0502, 0.6968], ["Si", 0.7686, 0.7043, 0.5659], ["P", 0.7401, 0.3672, 0.3174], ["Si", 0.7934, 0.1851, 0.5053], ["O", 0.0024, 0.8713, 0.8691], ["O", 0.9226, 0.3322, 0.5136], ["O", 0.0338, 0.9626, 0.7042], ["Si", 0.6031, 0.0916, 0.4186], ["O", 0.6078, 0.6282, 0.5531], ["Si", 0.4891, 0.1525, 0.2714], ["Si", 0.2984, 0.5135, 0.4448], ["O", 0.5326, 0.6745, 0.2517], ["O", 0.2827, 0.4277, 0.3925], ["O", 0.4195, 0.9945, 0.781], ["Si", 0.8843, 0.9741, 0.5271], ["Si", 0.8075, 0.5383, 0.7424], ["O", 0.0789, 0.1423, 0.6346], ["O", 0.1589, 0.7588, 0.8681], ["O", 0.5718, 0.6668, 0.7689], ["O", 0.6706, 0.178, 0.537], ["O", 0.6726, 0.3707, 0.8673], ["O", 0.8276, 0.6799, 0.2175], ["O", 0.213, 0.4836, 0.7248], ["O", 0.5053, 0.8067, 0.3257], ["Si", 0.3017, 0.6322, 0.7013], ["Si", 0.425, 0.089, 0.8276], ["O", 0.671, 0.47, 0.7755], ["O", 0.5455, 0.1937, 0.4234], ["O", 0.8243, 0.9451, 0.8752], ["O", 0.8052, 0.2916, 0.2897], ["O", 0.1802, 0.7937, 0.5861], ["O", 0.7583, 0.4053, 0.5892], ["O", 0.748, 0.1558, 0.4462], ["Si", 0.3643, 0.1886, 0.527], ["O", 0.3239, 0.1111, 0.3686], ["P", 0.0834, 0.7146, 0.2968], ["O", 0.5246, 0.7737, 0.5014], ["O", 0.426, 0.9611, 0.6821], ["O", 0.4456, 0.999, 0.2922], ["Si", 0.5523, 0.6476, 0.4986], ["O", 0.0429, 0.0695, 0.5372], ["P", 0.4611, 0.6645, 0.2991], ["O", 0.5944, 0.5452, 0.6903], ["Si", 0.5806, 0.3896, 0.8241], ["O", 0.0416, 0.3679, 0.8021], ["O", 0.3092, 0.0288, 0.536], ["O", 0.5269, 0.4893, 0.8445], ["O", 0.2824, 0.2331, 0.5654], ["P", 0.3889, 0.4223, 0.3555], ["O", 0.844, 0.6909, 0.5142], ["O", 0.9584, 0.5181, 0.8889], ["Si", 0.0798, 0.4112, 0.5282], ["O", 0.9086, 0.9117, 0.7893], ["O", 0.1265, 0.5511, 0.5575], ["O", 0.9417, 0.7105, 0.3086], ["Si", 0.7018, 0.9475, 0.6929], ["O", 0.7563, 0.4786, 0.2744], ["Si", 0.5625, 0.9648, 0.3126], ["O", 0.4587, 0.2396, 0.8098], ["Si", 0.8304, 0.5238, 0.6306], ["O", 0.9115, 0.5077, 0.7746], ["O", 0.5472, 0.1091, 0.8651], ["O", 0.4704, 0.3764, 0.3892], ["O", 0.3064, 0.8061, 0.5022], ["P", 0.5775, 0.6554, 0.7085], ["P", 0.8696, 0.6221, 0.2579], ["Si", 0.4197, 0.8, 0.4678], ["O", 0.1108, 0.3196, 0.5663], ["O", 0.6031, 0.9415, 0.7396], ["O", 0.178, 0.8532, 0.2723], ["Si", 0.7344, 0.1719, 0.2456], ["O", 0.2388, 0.6478, 0.6487], ["O", 0.0992, 0.2181, 0.7306], ["O", 0.33, 0.3461, 0.3083], ["O", 0.8055, 0.646, 0.6148], ["Si", 0.5238, 0.0126, 0.6326], ["O", 0.5181, 0.2816, 0.5462], ["O", 0.3521, 0.2151, 0.4671], ["O", 0.6019, 0.1778, 0.2264], ["O", 0.6645, 0.6743, 0.4546], ["O", 0.3682, 0.1694, 0.2512], ["Si", 0.701, 0.2404, 0.8644], ["Si", 0.9036, 0.3624, 0.779], ["P", 0.8283, 0.7438, 0.4574], ["O", 0.6921, 0.7991, 0.6916], ["O", 0.7649, 0.2537, 0.8062], ["O", 0.1398, 0.6657, 0.3357], ["O", 0.6312, 0.062, 0.3604], ["Si", 0.1341, 0.6426, 0.6057], ["O", 0.3357, 0.7521, 0.7422], ["O", 0.5735, 0.1708, 0.6264], ["O", 0.4487, 0.6514, 0.6868], ["O", 0.4878, 0.5821, 0.3438], ["Si", 0.6304, 0.2623, 0.5751], ["O", 0.8771, 0.701, 0.7355], ["O", 0.4132, 0.5154, 0.4818], ["H", 0.2676, 0.9067, 0.2882], ["H", 0.2531, 0.6218, 0.3167], ["H", 0.3418, 0.2226, 0.2735], ["H", 0.94, 0.2723, 0.2141], ["H", 0.0872, 0.664, 0.8716], ["H", 0.6105, 0.8172, 0.872], ["H", 0.8728, 0.5128, 0.882], ["H", 0.9317, 0.4231, 0.8951]]}, "definitions": "The barrier for holes is the channel's valence edge less the insulator's, and that for electrons is the insulator's conduction edge less the channel's. By our own rule, the glass's valence edge passes over one filled level for every 20 anions, which in oxides usually puts it 0.2 to 0.7 eV under the highest, and with nitrogen can put it further. Its conduction edge passes over up to as many empty levels that are spread over fewer than ten atoms.", "run_times": ["r²SCAN and HSE06 on the channel in our DFT code, 2 runs (3 to 12 atoms): 10 to 58 s each on 16 vCPUs (AMD EPYC).", "melt, quench and vibrations of the glass with PET-MAD, 6 runs (124 atoms): 1,257 to 6,115 s each on 4 vCPUs (AMD EPYC, Intel Xeon).", "r²SCAN relaxation of the glass in our DFT code, 6 runs (124 atoms): 129 to 330 s each on 16 vCPUs (AMD EPYC, Intel Xeon).", "levels of the glass in our DFT code, once with HSE06 and twice with dielectric-dependent PBE0, 6 runs (124 atoms): 301 to 378 s each on 16 vCPUs (AMD EPYC).", "melt and quench of the film with PET-MAD, 16 runs (136 atoms): 2,021 to 2,510 s each on 4 vCPUs (AMD EPYC).", "relaxation of the sheet on the film with PET-MAD and D3, 16 runs (172 atoms): 573 to 1,009 s each on 4 vCPUs (AMD EPYC).", "r²SCAN+rVV10 relaxation of the stack in our DFT code, 16 runs (172 atoms): 79 to 192 s each on 16 vCPUs (AMD EPYC, Intel Xeon)."]}